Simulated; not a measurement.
{"step": "HCHO* → HCO* + H*", "face": "TaSi₂(10-12)", "about": "Part of a network of reactions for the thermal atomic layer deposition of TaSi2 on itself. The slab was cut from the crystal at rev-vdW-DF2's lattice (a = 4.800, c = 6.586 Å), and is 7.6 Å thick, with its lowest 52% of atoms held and Si outermost. In rev-vdW-DF2 it had the lowest surface energy of 24 endings of 6 low-index faces that aren't polar, each in its smallest cell, at chemical potentials midway between those of the film's equilibria with its two neighbouring solids. In rev-vdW-DF2's tests of this slab with Cl, CO and an adatom, a finer k-mesh than the energies' moved an energy of adsorption by up to 0.009 eV (0.6%), a wider cell (where the site was the same) by 0.01 eV (0.7%), and more held layers by 0.06 eV (3.8%), where the percentages are of those energies' mean size.", "method": "Plane-wave PAW DFT in our DFT code. rev-vdW-DF2 made the structures and vibrations, from starts that learned potentials proposed, and r²SCAN+rVV10, optB88-vdW and RPBE are single points on those structures. optB88-vdW is close kin to rev-vdW-DF2, so their agreement shows little, and RPBE has no dispersion, so it binds large fragments too weakly. A star marks what is adsorbed. Each fragment is alone in its cell on a clean face, where a film that grows is crowded and rough. Energies are electronic, with no zero-point energy unless they say so. The slab is Ta27Si60, with its lowest 45 atoms held, in a cell of 1.53 nm² by 22.5 Å, with a dipole correction. Its k-mesh is 2×2 shifted for structures and 3×3 shifted for energies, which are extrapolated from a Gaussian smearing of 0.2 eV. Each energy had a search for lower electronic states. rev-vdW-DF2's also tested for a magnet, and the other methods have spin only where it found one. Wavenumbers are with the slab held still, so by the reduced mass the stretch of a bond to one of its atoms is too low, by up to about half where that atom is much the lighter. Reactants and products are each at their lowest found, and apart, from runs that aren't among those timed here. Free molecules and solids were relaxed in rev-vdW-DF2 too, in cells and meshes of their own, and each method has one cutoff for them and the slab. Atoms count as bonded within 1.22 times the sum of their covalent radii plus 0.1 Å, and hollows of different stacking aren't told apart.", "search": "The learned potential PET-MAD began 18 scans and 40 guesses with the bonds half made, and refined the lowest, which it also tried at 24 other places. Another learned potential climbed from 32 copies of the lowest tops. DFT tried 4 of the lowest paths, and a lower one may exist. Moves between sites and conformers are taken to be faster than the step. One calculator jumped between all these structures, which is the likely cause of any warning on its trajectory's energy.", "known_errors": ["Against 15 barriers of small molecules on Ru, Rh, Ir and NiAl, derived from measurements (three are those of functionals that match molecular beams, one of them RPBE), the mean absolute error was 0.41 eV (46% of the mean size) in rev-vdW-DF2, 0.50 (55%) in r²SCAN+rVV10, 0.35 (39%) in optB88-vdW and 0.16 (18%) in RPBE. On average rev-vdW-DF2 put the 7 from the gas 0.56 eV (77%) too low, the 5 splittings on the surface 0.29 eV (31%) too low and the 3 recombinations 0.28 eV (22%) too high. In rev-vdW-DF2, 29 differences between them of over 0.2 eV (0.87 on average) were 58% off, and 86% had the right sign. So rev-vdW-DF2 missed our pass mark (0.2 eV and 25%, with differences under 50% off and 85% right in sign). RPBE met it. Trends between faces are barely tested. No measured case had a halogen, a precursor or a large ligand, or was on Mo or a silicide.", "A random 162 steps were searched again on PET-MAD alone, about three times as hard and from another seed. In rev-vdW-DF2 its top was over 0.1 eV lower (about 14% of a typical barrier) in 24, and that much higher in 11. Only 10 of the lower ones were converged saddles that lead to the products, and those were at most 0.5 eV lower.", "As a test of the program alone, VASP made r²SCAN+rVV10 single points on the same structures for 1099 steps of smaller fragments without spin. Its barriers differed from our DFT code's by a mean 0.004 eV (0.6% of their mean size), and by at most 0.03."], "outcome": "The top is a saddle that was converged on DFT's forces, with a negative curvature along its mode. DFT relaxations from its two sides gave the structures before and after it. Those could stop at 0.05 eV/Å, so either may be a shelf and no true minimum.", "top_above_the_reactants_eV": {"rev-vdW-DF2": 1.09, "r²SCAN+rVV10": 1.19, "optB88-vdW": 1.18, "RPBE": 1.11, "range": "0.10 eV, 9% of their mean size (0.10 eV without RPBE)"}, "top_above_the_free_molecule_eV": {"rev-vdW-DF2": -0.88, "r²SCAN+rVV10": -1.0, "optB88-vdW": -0.86, "RPBE": -0.03, "range": "0.97 eV, 140% of their mean size (0.14 eV without RPBE)", "signs": "too near zero to tell"}, "reaction_energy_eV": {"rev-vdW-DF2": 0.39, "r²SCAN+rVV10": 0.41, "optB88-vdW": 0.5, "RPBE": 0.48, "range": "0.11 eV, 25% of their mean size (0.11 eV without RPBE)", "signs": "agree"}, "rates": {"about": "By transition-state theory, at kT/h over the highest in free energy of the top and the two sides, with no tunnelling, diffusion or count of equivalent paths. Where two fragments meet, a constant is per site, and is to be multiplied by both coverages. The adsorbate's atoms vibrate harmonically on a rigid slab, with imaginary modes and those under 50 cm⁻¹ raised to that, which understates the entropy of what is loosely bound.", "°C": [200, 300, 400], "forward": {"rev-vdW-DF2_zero_point_change_to_the_top_eV": -0.17, "rev-vdW-DF2_prefactor_over_the_top_at_300_°C_per_s": "8.9e+12", "log10_rate_constant_per_s": {"rev-vdW-DF2": [3.1, 4.9, 6.1], "r²SCAN+rVV10": [2.1, 4.0, 5.4], "optB88-vdW": [2.2, 4.1, 5.5], "RPBE": [2.9, 4.7, 6.0], "range": [1.0, 0.9, 0.7], "range_without_RPBE": [1.0, 0.9, 0.7]}}, "backward": {"rev-vdW-DF2_zero_point_change_to_the_top_eV": -0.02, "rev-vdW-DF2_prefactor_over_the_top_at_300_°C_per_s": "1.4e+13", "log10_rate_constant_per_s": {"rev-vdW-DF2": [5.8, 7.2, 8.1], "r²SCAN+rVV10": [5.0, 6.5, 7.5], "optB88-vdW": [6.1, 7.4, 8.3], "RPBE": [6.7, 7.8, 8.7], "range": [1.7, 1.3, 1.2], "range_without_RPBE": [1.1, 0.9, 0.8]}}, "from_the_gas": {"about": "Of an ideal gas that is trapped at every collision, and then either leaves or takes this step, on 15 sites a nm².", "collisions_per_site_and_s_at_10_Pa": [15000.0, 13000.0, 12000.0], "log10_chance_per_collision": {"rev-vdW-DF2": [0.0, 0.0, 0.0], "r²SCAN+rVV10": [0.0, 0.0, 0.0], "optB88-vdW": [0.0, 0.0, 0.0], "RPBE": [-3.6, -3.7, -3.7], "range": [3.6, 3.7, 3.7], "range_without_RPBE": [0.0, 0.0, 0.0]}}}, "in_rev-vdW-DF2": {"apart": {"HCHO*": "C to 1 Si; O to 2 Ta", "HCO*": "C to 1 Si and 1 Ta; O to 1 Si and 1 Ta", "H*": "H to 1 Si and 1 Ta"}, "along_the_path": {"before": {"eV_against_the_top_on_the_structures_mesh": -0.43, "parting_C1–H3_Å": 1.16, "bonded": "C to 1 Si and 1 Ta; H to 1 Ta; O to 1 Ta"}, "top": {"eV_against_the_top_on_the_structures_mesh": 0.0, "parting_C1–H3_Å": 1.66, "bonded": "C to 1 Si and 1 Ta; H to 1 Ta; O to 1 Ta"}, "after": {"eV_against_the_top_on_the_structures_mesh": -0.23, "parting_C1–H3_Å": 2.37, "bonded": "C to 1 Si and 1 Ta; H to 1 Si and 1 Ta; O to 1 Ta"}}, "at_the_top": {"bonds_to_the_slab_Å": {"C1–Si(s)": [1.94], "C1–Ta(s)": [2.4], "H3–Ta(s)": [1.87], "O4–Ta(s)": [1.97]}, "own_bonds_Å": {"C1–H2": 1.11, "C1–O4": 1.36}, "bader_charge_e": -1.49, "bader_charges_e": {"C1": -0.23, "H2": 0.05, "H3": -0.21, "O4": -1.1}, "work_function_eV": {"clean": 4.94, "with_it": 4.83}, "d_band_centre_of_the_bonded_atoms_when_clean_eV": 0.59, "largest_move_of_a_slab_atom_Å": 1.15, "wavenumbers_cm-1": "896i 184 277 372 466 537 715 906 1035 1229 1558 2910", "structure_Å": "C1 0.00 0.00 0.54; H2 -0.35 0.35 1.53; H3 0.07 1.59 0.05; O4 1.32 -0.33 0.54; Ta(s) -0.72 0.97 -1.53; Si(s) -1.14 -1.44 -0.09; Ta(s) 2.39 -0.21 -1.11"}}, "notes": ["No barrier was sought between the gas and its adsorbed state."], "notes_on_the_results": {"doubts": ["HCHO* moves an atom of the slab by 1.34 Å, so it doesn't simply lie on the face as that was cut.", "The top moves an atom of the slab by 1.15 Å, so it doesn't simply lie on the face as that was cut."]}, "run_times": ["a search for a fragment's poses with the learned potential PET-MAD (91 atoms): 185 s on 16 vCPUs (Intel Xeon).", "a search for a step's saddles with the learned potential PET-MAD (91 atoms): 1,305 s on 16 vCPUs (Intel Xeon).", "rev-vdW-DF2 search for a saddle and its ends in our DFT code, with the learned potential PET-MAD choosing the steps, 2 runs (91 atoms): 684 to 980 s each on 16 vCPUs (AMD EPYC).", "rev-vdW-DF2 relaxation of a slab in our DFT code (87 atoms): 36 s on 16 vCPUs (AMD EPYC).", "rev-vdW-DF2 single point on a slab in our DFT code, with a search for lower electronic states, 3 runs (87 to 91 atoms): 24 to 436 s each on 16 vCPUs (AMD EPYC).", "r²SCAN+rVV10 single point on a slab in our DFT code, with a search for lower electronic states, 2 runs (87 to 91 atoms): 109 to 209 s each on 16 vCPUs (AMD EPYC).", "optB88-vdW single point on a slab in our DFT code, with a search for lower electronic states, 2 runs (87 to 91 atoms): 45 to 75 s each on 16 vCPUs (AMD EPYC).", "RPBE single point on a slab in our DFT code, with a search for lower electronic states, 2 runs (87 to 91 atoms): 39 to 46 s each on 16 vCPUs (AMD EPYC).", "searches for saddles and their ends with a learned potential, and not DFT (91 atoms): 22 s on one shared H100.", "rev-vdW-DF2 force constants of an adsorbate by finite differences in our DFT code (91 atoms): 1,481 s on 16 vCPUs (Intel Xeon)."]}